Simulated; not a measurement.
{"material": "amorphous Sc₀.₉Si₀.₁O₁.₅₅ on 4H-SiC", "family": "amorphous insulators on GaN and silicon carbide", "design": {"channel": "4H-SiC", "host": "Sc", "guest": "Si", "share": 0.1, "nitrogen": 0}, "what": "one periodic stack of amorphous Sc₀.₉Si₀.₁O₁.₅₅ and 4H-SiC(0001), with two interfaces", "formula": "Sc36C120H24O74Si124", "method": "Quenched from the melt with the learned potential PET-MAD, and partly relaxed in r²SCAN with the channel's inner planes held. The barriers use this stack's line-up, HSE06 edges for the channel, and dielectric-dependent PBE0 edges for the vibrating glass. The channel is two mirrored halves, whose backs are capped with hydrogen and face each other across a gap.", "check_against_measurements": {"summary": "Barriers for holes were compared with 18 photoemission values from three groups, mostly of simple oxides on GaN. A change of insulator within one group's values was 0.63 eV off, against 1.03 eV for predicting no change, but among the metal oxides alone it was hardly better than predicting no change. Barriers for electrons failed the same check (1.6 eV off, no better than no change), and oxynitrides, the interface's own dipole and the other properties are unchecked.", "properties": {"barrier for holes": {"bar": "missed, with an error in a change of 0.63 eV, where 0.5 was allowed and predicting no change gives 1.03", "least_change_taken_as_resolved": "0.65 eV"}}, "failed": {"barrier for electrons": "an error in a change of 1.63 eV, against a bar of 0.50 and 1.60 for predicting no change"}}, "known_limit": "Against 12 measured cases on GaN and SiC, ten of this method's conduction edges were within about 0.8 eV, as often high as low. MgO's was about 3 eV too low, and that of an oxide of Al and Ti 1.5 eV too high. So a change in the barrier for electrons between insulators was no better than predicting none.", "caveats": ["By our own rule, a cell is partly crystallised if its cations' strongest Bragg peak is over half a perfect crystal's. Glassy ones have 0.15 to 0.4 of it, and some lie between.", "The hybrid's gaps of these glasses can miss those of real films by about 2 eV either way. Silica's is 9.9 eV against a measured 8.9 (Afanas'ev and Stesmans, 2000), and MgO's barriers on GaN are 2.3 eV for holes and 0.1 for electrons, against a measured 1.2 and 2.8 (Supardan and colleagues, 2019)."], "quench_ps": 13.8, "partly_crystallised": false, "strongest_bragg_peak_of_the_cations": 0.305, "barriers_ev": {"electrons": 1.328, "holes": 1.7}, "r2scan_gap_at_one_k_point_ev": 2.056, "largest_force_left_ev_angstrom": 0.085, "structure_from_learned_potential": {"lattice_angstrom": [[9.228, 5.328, 0.0], [-9.228, 5.328, 0.0], [0.0, 0.0, 46.299]], "sites_fractional": [["Si", 0.0021, 0.5017, 0.584], ["Si", 0.1728, 0.8391, 0.5948], ["Si", 0.0051, 0.0059, 0.5925], ["Si", 0.1691, 0.337, 0.5937], ["Si", 0.3409, 0.6693, 0.5917], ["Si", 0.3342, 0.1707, 0.5924], ["Si", 0.5065, 0.5026, 0.5917], ["Si", 0.6716, 0.838, 0.5929], ["Si", 0.5012, 0.0061, 0.5937], ["Si", 0.6702, 0.3375, 0.5923], ["Si", 0.8368, 0.6733, 0.5943], ["Si", 0.834, 0.1677, 0.5919], ["C", 0.171, 0.67, 0.5795], ["C", 0.3349, 0.0024, 0.5788], ["C", 0.1692, 0.1722, 0.5784], ["C", 0.3371, 0.5014, 0.5788], ["C", 0.5039, 0.8392, 0.5792], ["C", 0.5042, 0.3358, 0.5784], ["C", 0.6715, 0.6709, 0.5784], ["C", 0.8362, 0.0034, 0.5784], ["C", 0.6685, 0.1702, 0.5788], ["C", 0.836, 0.5055, 0.5789], ["C", 0.0047, 0.836, 0.5799], ["C", 0.0014, 0.3345, 0.578], ["Si", 0.1681, 0.6683, 0.5372], ["Si", 0.3332, 0.0003, 0.5381], ["Si", 0.1672, 0.1677, 0.5379], ["Si", 0.3343, 0.4998, 0.5379], ["Si", 0.5012, 0.8348, 0.5381], ["Si", 0.5003, 0.3332, 0.5377], ["Si", 0.6678, 0.668, 0.5379], ["Si", 0.8334, 0.0001, 0.5378], ["Si", 0.666, 0.1665, 0.5379], ["Si", 0.8328, 0.5011, 0.537], ["Si", 0.0009, 0.8342, 0.5385], ["Si", 0.0002, 0.3325, 0.5368], ["C", 0.1667, 0.5, 0.524], ["C", 0.3333, 0.8333, 0.524], ["C", 0.1667, 1.0, 0.524], ["C", 0.3333, 0.3333, 0.524], ["C", 0.5, 0.6667, 0.524], ["C", 0.5, 0.1667, 0.524], ["C", 0.6667, 0.5, 0.524], ["C", 0.8333, 0.8333, 0.524], ["C", 0.6667, 1.0, 0.524], ["C", 0.8333, 0.3333, 0.524], ["C", 0.0, 0.6667, 0.524], ["C", 0.0, 0.1667, 0.524], ["Si", 0.1667, 0.5, 0.4831], ["Si", 0.3333, 0.8333, 0.4831], ["Si", 0.1667, 1.0, 0.4831], ["Si", 0.3333, 0.3333, 0.4831], ["Si", 0.5, 0.6667, 0.4831], ["Si", 0.5, 0.1667, 0.4831], ["Si", 0.6667, 0.5, 0.4831], ["Si", 0.8333, 0.8333, 0.4831], ["Si", 0.6667, 1.0, 0.4831], ["Si", 0.8333, 0.3333, 0.4831], ["Si", 0.0, 0.6667, 0.4831], ["Si", 0.0, 0.1667, 0.4831], ["C", 0.1667, 0.6667, 0.4695], ["C", 0.3333, 0.0, 0.4695], ["C", 0.1667, 0.1667, 0.4695], ["C", 0.3333, 0.5, 0.4695], ["C", 0.5, 0.8333, 0.4695], ["C", 0.5, 0.3333, 0.4695], ["C", 0.6667, 0.6667, 0.4695], ["C", 0.8333, 0.0, 0.4695], ["C", 0.6667, 0.1667, 0.4695], ["C", 0.8333, 0.5, 0.4695], ["C", 0.0, 0.8333, 0.4695], ["C", 0.0, 0.3333, 0.4695], ["Si", 0.1667, 0.6667, 0.4287], ["Si", 0.3333, 0.0, 0.4287], ["Si", 0.1667, 0.1667, 0.4287], ["Si", 0.3333, 0.5, 0.4287], ["Si", 0.5, 0.8333, 0.4287], ["Si", 0.5, 0.3333, 0.4287], ["Si", 0.6667, 0.6667, 0.4287], ["Si", 0.8333, 0.0, 0.4287], ["Si", 0.6667, 0.1667, 0.4287], ["Si", 0.8333, 0.5, 0.4287], ["Si", 0.0, 0.8333, 0.4287], ["Si", 0.0, 0.3333, 0.4287], ["C", 1.0, 0.5, 0.4153], ["C", 0.1667, 0.8333, 0.4153], ["C", 0.0, 0.0, 0.4153], ["C", 0.1667, 0.3333, 0.4153], ["C", 0.3333, 0.6667, 0.4153], ["C", 0.3333, 0.1667, 0.4153], ["C", 0.5, 0.5, 0.4153], ["C", 0.6667, 0.8333, 0.4153], ["C", 0.5, 1.0, 0.4153], ["C", 0.6667, 0.3333, 0.4153], ["C", 0.8333, 0.6667, 0.4153], ["C", 0.8333, 0.1667, 0.4153], ["Si", 1.0, 0.5, 0.3744], ["Si", 0.1667, 0.8333, 0.3744], ["Si", 0.0, 0.0, 0.3744], ["Si", 0.1667, 0.3333, 0.3744], ["Si", 0.3333, 0.6667, 0.3744], ["Si", 0.3333, 0.1667, 0.3744], ["Si", 0.5, 0.5, 0.3744], ["Si", 0.6667, 0.8333, 0.3744], ["Si", 0.5, 1.0, 0.3744], ["Si", 0.6667, 0.3333, 0.3744], ["Si", 0.8333, 0.6667, 0.3744], ["Si", 0.8333, 0.1667, 0.3744], ["C", 0.1667, 0.6667, 0.3607], ["C", 0.3333, 0.0, 0.3607], ["C", 0.1667, 0.1667, 0.3607], ["C", 0.3333, 0.5, 0.3607], ["C", 0.5, 0.8333, 0.3607], ["C", 0.5, 0.3333, 0.3607], ["C", 0.6667, 0.6667, 0.3607], ["C", 0.8333, 0.0, 0.3607], ["C", 0.6667, 0.1667, 0.3607], ["C", 0.8333, 0.5, 0.3607], ["C", 0.0, 0.8333, 0.3607], ["C", 0.0, 0.3333, 0.3607], ["H", 0.1667, 0.6667, 0.3376], ["H", 0.3333, 0.0, 0.3376], ["H", 0.1667, 0.1667, 0.3376], ["H", 0.3333, 0.5, 0.3376], ["H", 0.5, 0.8333, 0.3376], ["H", 0.5, 0.3333, 0.3376], ["H", 0.6667, 0.6667, 0.3376], ["H", 0.8333, 0.0, 0.3376], ["H", 0.6667, 0.1667, 0.3376], ["H", 0.8333, 0.5, 0.3376], ["H", 0.0, 0.8333, 0.3376], ["H", 0.0, 0.3333, 0.3376], ["Si", 0.9951, 0.4977, 0.0006], ["Si", 0.1665, 0.8363, 0.0011], ["Si", 0.9957, 0.0016, 0.0017], ["Si", 0.1609, 0.3333, 0.0008], ["Si", 0.334, 0.6728, 0.0016], ["Si", 0.3297, 0.1716, 0.9979], ["Si", 0.503, 0.503, 0.0002], ["Si", 0.6651, 0.8335, 0.9987], ["Si", 0.5012, 0.0025, 0.9987], ["Si", 0.6655, 0.3336, 0.9986], ["Si", 0.835, 0.671, 0.9999], ["Si", 0.8306, 0.1666, 0.9996], ["C", 0.1648, 0.6675, 0.0139], ["C", 0.3341, 0.0053, 0.0121], ["C", 0.165, 0.1688, 0.0136], ["C", 0.3324, 0.5018, 0.0126], ["C", 0.5009, 0.8361, 0.0137], ["C", 0.4981, 0.3339, 0.0125], ["C", 0.6674, 0.669, 0.0134], ["C", 0.8287, 0.9994, 0.0138], ["C", 0.6656, 0.1683, 0.013], ["C", 0.8306, 0.5015, 0.0131], ["C", 0.0002, 0.8362, 0.0142], ["C", 0.9966, 0.3329, 0.0142], ["Si", 0.1663, 0.6668, 0.0546], ["Si", 0.3339, 0.0018, 0.0538], ["Si", 0.1668, 0.1671, 0.0545], ["Si", 0.3333, 0.5003, 0.0543], ["Si", 0.5007, 0.8343, 0.0544], ["Si", 0.4996, 0.333, 0.0538], ["Si", 0.667, 0.6672, 0.0542], ["Si", 0.8319, 0.9996, 0.0544], ["Si", 0.6665, 0.1669, 0.0539], ["Si", 0.8324, 0.5, 0.0541], ["Si", 0.9999, 0.8336, 0.0547], ["Si", 0.9991, 0.333, 0.0546], ["C", 0.1667, 0.5, 0.0679], ["C", 0.3333, 0.8333, 0.0679], ["C", 0.1667, 1.0, 0.0679], ["C", 0.3333, 0.3333, 0.0679], ["C", 0.5, 0.6667, 0.0679], ["C", 0.5, 0.1667, 0.0679], ["C", 0.6667, 0.5, 0.0679], ["C", 0.8333, 0.8333, 0.0679], ["C", 0.6667, 1.0, 0.0679], ["C", 0.8333, 0.3333, 0.0679], ["C", 0.0, 0.6667, 0.0679], ["C", 0.0, 0.1667, 0.0679], ["Si", 0.1667, 0.5, 0.1088], ["Si", 0.3333, 0.8333, 0.1088], ["Si", 0.1667, 1.0, 0.1088], ["Si", 0.3333, 0.3333, 0.1088], ["Si", 0.5, 0.6667, 0.1088], ["Si", 0.5, 0.1667, 0.1088], ["Si", 0.6667, 0.5, 0.1088], ["Si", 0.8333, 0.8333, 0.1088], ["Si", 0.6667, 1.0, 0.1088], ["Si", 0.8333, 0.3333, 0.1088], ["Si", 0.0, 0.6667, 0.1088], ["Si", 0.0, 0.1667, 0.1088], ["C", 0.1667, 0.6667, 0.1224], ["C", 0.3333, 0.0, 0.1224], ["C", 0.1667, 0.1667, 0.1224], ["C", 0.3333, 0.5, 0.1224], ["C", 0.5, 0.8333, 0.1224], ["C", 0.5, 0.3333, 0.1224], ["C", 0.6667, 0.6667, 0.1224], ["C", 0.8333, 0.0, 0.1224], ["C", 0.6667, 0.1667, 0.1224], ["C", 0.8333, 0.5, 0.1224], ["C", 0.0, 0.8333, 0.1224], ["C", 0.0, 0.3333, 0.1224], ["Si", 0.1667, 0.6667, 0.1632], ["Si", 0.3333, 0.0, 0.1632], ["Si", 0.1667, 0.1667, 0.1632], ["Si", 0.3333, 0.5, 0.1632], ["Si", 0.5, 0.8333, 0.1632], ["Si", 0.5, 0.3333, 0.1632], ["Si", 0.6667, 0.6667, 0.1632], ["Si", 0.8333, 0.0, 0.1632], ["Si", 0.6667, 0.1667, 0.1632], ["Si", 0.8333, 0.5, 0.1632], ["Si", 0.0, 0.8333, 0.1632], ["Si", 0.0, 0.3333, 0.1632], ["C", 1.0, 0.5, 0.1766], ["C", 0.1667, 0.8333, 0.1766], ["C", 0.0, 0.0, 0.1766], ["C", 0.1667, 0.3333, 0.1766], ["C", 0.3333, 0.6667, 0.1766], ["C", 0.3333, 0.1667, 0.1766], ["C", 0.5, 0.5, 0.1766], ["C", 0.6667, 0.8333, 0.1766], ["C", 0.5, 1.0, 0.1766], ["C", 0.6667, 0.3333, 0.1766], ["C", 0.8333, 0.6667, 0.1766], ["C", 0.8333, 0.1667, 0.1766], ["Si", 1.0, 0.5, 0.2175], ["Si", 0.1667, 0.8333, 0.2175], ["Si", 0.0, 0.0, 0.2175], ["Si", 0.1667, 0.3333, 0.2175], ["Si", 0.3333, 0.6667, 0.2175], ["Si", 0.3333, 0.1667, 0.2175], ["Si", 0.5, 0.5, 0.2175], ["Si", 0.6667, 0.8333, 0.2175], ["Si", 0.5, 1.0, 0.2175], ["Si", 0.6667, 0.3333, 0.2175], ["Si", 0.8333, 0.6667, 0.2175], ["Si", 0.8333, 0.1667, 0.2175], ["C", 0.1667, 0.6667, 0.2312], ["C", 0.3333, 0.0, 0.2312], ["C", 0.1667, 0.1667, 0.2312], ["C", 0.3333, 0.5, 0.2312], ["C", 0.5, 0.8333, 0.2312], ["C", 0.5, 0.3333, 0.2312], ["C", 0.6667, 0.6667, 0.2312], ["C", 0.8333, 0.0, 0.2312], ["C", 0.6667, 0.1667, 0.2312], ["C", 0.8333, 0.5, 0.2312], ["C", 0.0, 0.8333, 0.2312], ["C", 0.0, 0.3333, 0.2312], ["H", 0.1667, 0.6667, 0.2543], ["H", 0.3333, 0.0, 0.2543], ["H", 0.1667, 0.1667, 0.2543], ["H", 0.3333, 0.5, 0.2543], ["H", 0.5, 0.8333, 0.2543], ["H", 0.5, 0.3333, 0.2543], ["H", 0.6667, 0.6667, 0.2543], ["H", 0.8333, 0.0, 0.2543], ["H", 0.6667, 0.1667, 0.2543], ["H", 0.8333, 0.5, 0.2543], ["H", 0.0, 0.8333, 0.2543], ["H", 0.0, 0.3333, 0.2543], ["O", 0.9996, 0.8429, 0.6919], ["O", 0.076, 0.1103, 0.8527], ["O", 0.8348, 0.1765, 0.6269], ["O", 0.3237, 0.9675, 0.753], ["O", 0.2857, 0.6312, 0.854], ["Sc", 0.251, 0.7143, 0.6593], ["O", 0.2208, 0.5678, 0.9135], ["Sc", 0.5077, 0.6566, 0.6517], ["O", 0.8408, 0.1648, 0.9646], ["O", 0.9762, 0.5689, 0.801], ["O", 0.506, 0.0255, 0.6292], ["O", 0.1492, 0.3409, 0.6279], ["O", 0.1389, 0.2999, 0.6953], ["Si", 0.7308, 0.9028, 0.8164], ["O", 0.1934, 0.8368, 0.6298], ["O", 0.9313, 0.7997, 0.8544], ["Sc", 0.4354, 0.0708, 0.8785], ["Sc", 0.8653, 0.864, 0.6557], ["Sc", 0.1396, 0.6481, 0.9435], ["O", 0.6033, 0.8315, 0.7451], ["O", 0.7829, 0.734, 0.7318], ["O", 0.2063, 0.1661, 0.8035], ["O", 0.3175, 0.1838, 0.9622], ["Sc", 0.9278, 0.7239, 0.8138], ["O", 0.8426, 0.2702, 0.6799], ["Sc", 0.893, 0.6528, 0.8864], ["O", 0.9942, 0.4941, 0.9656], ["Si", 0.2929, 0.1961, 0.9271], ["Sc", 0.2192, 0.7329, 0.8815], ["O", 0.3748, 0.5248, 0.741], ["Sc", 0.3646, 0.5397, 0.8833], ["O", 0.1943, 0.4048, 0.8185], ["O", 0.6884, 0.355, 0.6277], ["O", 0.0339, 0.439, 0.738], ["O", 0.5031, 0.6576, 0.9162], ["O", 0.8439, 0.6919, 0.9646], ["Si", 0.893, 0.7059, 0.7123], ["Sc", 0.5699, 0.6404, 0.715], ["O", 0.8291, 0.6686, 0.6296], ["O", 0.2619, 0.0897, 0.6967], ["O", 0.2658, 0.7158, 0.7327], ["Sc", 0.6621, 0.4951, 0.6581], ["O", 0.6862, 0.7068, 0.6762], ["Sc", 0.799, 0.1568, 0.8693], ["Sc", 0.4204, 0.8275, 0.7605], ["O", 0.4157, 0.8876, 0.9023], ["O", 0.7115, 0.5136, 0.9096], ["O", 0.7798, 0.789, 0.8019], ["O", 0.4534, 0.4662, 0.7913], ["Sc", 0.0967, 0.6075, 0.7631], ["O", 0.1039, 0.887, 0.8006], ["O", 0.3301, 0.8884, 0.6823], ["Sc", 0.001, 0.2366, 0.6595], ["Sc", 0.3682, 0.3355, 0.8261], ["Sc", 0.3442, 0.0523, 0.6574], ["O", 0.811, 0.5509, 0.6943], ["O", 0.5038, 0.9917, 0.9639], ["Sc", 0.642, 0.3139, 0.9222], ["O", 0.3187, 0.2515, 0.7484], ["O", 0.3509, 0.6721, 0.6268], ["O", 0.5587, 0.83, 0.8109], ["Sc", 0.0663, 0.5014, 0.8316], ["O", 0.1552, 0.3316, 0.9649], ["O", 0.3935, 0.1823, 0.8463], ["O", 0.0015, 0.0072, 0.627], ["O", 0.2507, 0.9092, 0.8619], ["O", 0.4574, 0.5167, 0.8496], ["O", 0.3314, 0.1707, 0.6269], ["O", 0.49, 0.4567, 0.6842], ["O", 0.1313, 0.066, 0.918], ["Sc", 0.0338, 0.1989, 0.8178], ["O", 0.3059, 0.348, 0.915], ["Sc", 0.2251, 0.5069, 0.711], ["O", 0.6566, 0.823, 0.963], ["O", 0.16, 0.8296, 0.9656], ["Sc", 0.0216, 0.8654, 0.9402], ["Sc", 0.3925, 0.6198, 0.8162], ["O", 0.5199, 0.506, 0.6269], ["Sc", 0.4467, 0.2876, 0.7071], ["O", 0.3945, 0.6555, 0.6854], ["Sc", 0.1851, 0.0148, 0.8364], ["Sc", 0.9259, 0.9632, 0.8785], ["Sc", 0.9213, 0.4426, 0.7037], ["Sc", 0.2139, 0.8697, 0.7162], ["O", 0.9914, 0.0053, 0.9663], ["O", 0.542, 0.2263, 0.6768], ["O", 0.507, 0.5118, 0.9645], ["Sc", 0.0781, 0.0944, 0.7064], ["O", 0.0982, 0.5517, 0.6812], ["O", 0.8372, 0.0436, 0.796], ["O", 0.8919, 0.113, 0.9015], ["O", 0.8559, 0.8084, 0.9111], ["O", 0.0173, 0.012, 0.747], ["Si", 0.4254, 0.4215, 0.7574], ["Sc", 0.6784, 0.6593, 0.9357], ["Sc", 0.6793, 0.1905, 0.652], ["O", 0.2809, 0.675, 0.7889], ["O", 0.7681, 0.9605, 0.8504], ["Sc", 0.5027, 0.8504, 0.9368], ["O", 0.4255, 0.1856, 0.9124], ["O", 0.6622, 0.3299, 0.9638], ["Sc", 0.199, 0.0519, 0.7686], ["O", 0.9178, 0.0418, 0.6793], ["O", 0.6576, 0.1982, 0.8877], ["O", 0.008, 0.6938, 0.7342], ["O", 0.9275, 0.2894, 0.8402], ["O", 0.0087, 0.5873, 0.8636], ["Sc", 0.9855, 0.16, 0.9406], ["O", 0.6737, 0.8332, 0.6282], ["Sc", 0.8022, 0.8904, 0.7594], ["O", 0.5678, 0.4559, 0.7385], ["O", 0.0666, 0.7327, 0.9134], ["O", 0.3341, 0.6802, 0.965], ["Sc", 0.3301, 0.5002, 0.9444]]}, "structure_after_r2scan": {"lattice_angstrom": [[9.228, 5.328, 0.0], [-9.228, 5.328, 0.0], [0.0, 0.0, 46.299]], "sites_fractional": [["Si", 0.0001, 0.4982, 0.584], ["Si", 0.1684, 0.8375, 0.5928], ["Si", 0.002, 0.0037, 0.5929], ["Si", 0.1676, 0.3338, 0.5936], ["Si", 0.3392, 0.6666, 0.5917], ["Si", 0.3333, 0.1667, 0.5932], ["Si", 0.5041, 0.5005, 0.5923], ["Si", 0.6718, 0.8359, 0.5928], ["Si", 0.4999, 0.0011, 0.5929], ["Si", 0.6681, 0.3324, 0.5926], ["Si", 0.8355, 0.6689, 0.5934], ["Si", 0.8331, 0.1643, 0.5911], ["C", 0.1691, 0.6676, 0.5793], ["C", 0.3341, 0.0001, 0.5785], ["C", 0.1683, 0.1687, 0.5789], ["C", 0.3355, 0.4993, 0.579], ["C", 0.5029, 0.8352, 0.579], ["C", 0.5024, 0.3335, 0.5791], ["C", 0.6697, 0.6678, 0.5786], ["C", 0.8353, 0.0005, 0.5779], ["C", 0.6671, 0.1669, 0.5785], ["C", 0.8337, 0.501, 0.5787], ["C", 0.0014, 0.8346, 0.5793], ["C", 0.0007, 0.3322, 0.5777], ["Si", 0.1676, 0.6674, 0.537], ["Si", 0.3332, 0.0003, 0.538], ["Si", 0.1672, 0.167, 0.5382], ["Si", 0.3342, 0.4994, 0.538], ["Si", 0.5012, 0.8338, 0.5381], ["Si", 0.5, 0.3328, 0.5382], ["Si", 0.6675, 0.6674, 0.538], ["Si", 0.8332, 0.9994, 0.5377], ["Si", 0.6657, 0.166, 0.5378], ["Si", 0.8323, 0.5, 0.537], ["Si", 0.0001, 0.8343, 0.5383], ["Si", 0.0, 0.3322, 0.5367], ["C", 0.1667, 0.5, 0.524], ["C", 0.3333, 0.8333, 0.524], ["C", 0.1667, 1.0, 0.524], ["C", 0.3333, 0.3333, 0.524], ["C", 0.5, 0.6667, 0.524], ["C", 0.5, 0.1667, 0.524], ["C", 0.6667, 0.5, 0.524], ["C", 0.8333, 0.8333, 0.524], ["C", 0.6667, 1.0, 0.524], ["C", 0.8333, 0.3333, 0.524], ["C", 0.0, 0.6667, 0.524], ["C", 0.0, 0.1667, 0.524], ["Si", 0.1667, 0.5, 0.4831], ["Si", 0.3333, 0.8333, 0.4831], ["Si", 0.1667, 1.0, 0.4831], ["Si", 0.3333, 0.3333, 0.4831], ["Si", 0.5, 0.6667, 0.4831], ["Si", 0.5, 0.1667, 0.4831], ["Si", 0.6667, 0.5, 0.4831], ["Si", 0.8333, 0.8333, 0.4831], ["Si", 0.6667, 1.0, 0.4831], ["Si", 0.8333, 0.3333, 0.4831], ["Si", 0.0, 0.6667, 0.4831], ["Si", 0.0, 0.1667, 0.4831], ["C", 0.1667, 0.6667, 0.4695], ["C", 0.3333, 0.0, 0.4695], ["C", 0.1667, 0.1667, 0.4695], ["C", 0.3333, 0.5, 0.4695], ["C", 0.5, 0.8333, 0.4695], ["C", 0.5, 0.3333, 0.4695], ["C", 0.6667, 0.6667, 0.4695], ["C", 0.8333, 0.0, 0.4695], ["C", 0.6667, 0.1667, 0.4695], ["C", 0.8333, 0.5, 0.4695], ["C", 0.0, 0.8333, 0.4695], ["C", 0.0, 0.3333, 0.4695], ["Si", 0.1667, 0.6667, 0.4287], ["Si", 0.3333, 0.0, 0.4287], ["Si", 0.1667, 0.1667, 0.4287], ["Si", 0.3333, 0.5, 0.4287], ["Si", 0.5, 0.8333, 0.4287], ["Si", 0.5, 0.3333, 0.4287], ["Si", 0.6667, 0.6667, 0.4287], ["Si", 0.8333, 0.0, 0.4287], ["Si", 0.6667, 0.1667, 0.4287], ["Si", 0.8333, 0.5, 0.4287], ["Si", 0.0, 0.8333, 0.4287], ["Si", 0.0, 0.3333, 0.4287], ["C", 1.0, 0.5, 0.4153], ["C", 0.1667, 0.8333, 0.4153], ["C", 0.0, 0.0, 0.4153], ["C", 0.1667, 0.3333, 0.4153], ["C", 0.3333, 0.6667, 0.4153], ["C", 0.3333, 0.1667, 0.4153], ["C", 0.5, 0.5, 0.4153], ["C", 0.6667, 0.8333, 0.4153], ["C", 0.5, 1.0, 0.4153], ["C", 0.6667, 0.3333, 0.4153], ["C", 0.8333, 0.6667, 0.4153], ["C", 0.8333, 0.1667, 0.4153], ["Si", 1.0, 0.5, 0.3744], ["Si", 0.1667, 0.8333, 0.3744], ["Si", 0.0, 0.0, 0.3744], ["Si", 0.1667, 0.3333, 0.3744], ["Si", 0.3333, 0.6667, 0.3744], ["Si", 0.3333, 0.1667, 0.3744], ["Si", 0.5, 0.5, 0.3744], ["Si", 0.6667, 0.8333, 0.3744], ["Si", 0.5, 1.0, 0.3744], ["Si", 0.6667, 0.3333, 0.3744], ["Si", 0.8333, 0.6667, 0.3744], ["Si", 0.8333, 0.1667, 0.3744], ["C", 0.1667, 0.6667, 0.3607], ["C", 0.3333, 0.0, 0.3607], ["C", 0.1667, 0.1667, 0.3607], ["C", 0.3333, 0.5, 0.3607], ["C", 0.5, 0.8333, 0.3607], ["C", 0.5, 0.3333, 0.3607], ["C", 0.6667, 0.6667, 0.3607], ["C", 0.8333, 0.0, 0.3607], ["C", 0.6667, 0.1667, 0.3607], ["C", 0.8333, 0.5, 0.3607], ["C", 0.0, 0.8333, 0.3607], ["C", 0.0, 0.3333, 0.3607], ["H", 0.1667, 0.6667, 0.3376], ["H", 0.3333, 0.0, 0.3376], ["H", 0.1667, 0.1667, 0.3376], ["H", 0.3333, 0.5, 0.3376], ["H", 0.5, 0.8333, 0.3376], ["H", 0.5, 0.3333, 0.3376], ["H", 0.6667, 0.6667, 0.3376], ["H", 0.8333, 0.0, 0.3376], ["H", 0.6667, 0.1667, 0.3376], ["H", 0.8333, 0.5, 0.3376], ["H", 0.0, 0.8333, 0.3376], ["H", 0.0, 0.3333, 0.3376], ["Si", 0.9952, 0.4958, 0.0004], ["Si", 0.1661, 0.8328, 0.0007], ["Si", 0.9958, 0.9989, 0.0014], ["Si", 0.1602, 0.3304, 0.0013], ["Si", 0.3335, 0.6693, 0.0015], ["Si", 0.3286, 0.1676, 0.9982], ["Si", 0.5021, 0.4994, 0.0003], ["Si", 0.665, 0.8302, 0.9986], ["Si", 0.5008, 0.9997, 0.9986], ["Si", 0.6643, 0.3309, 0.9986], ["Si", 0.8335, 0.6672, 0.0], ["Si", 0.8304, 0.1649, 0.9997], ["C", 0.165, 0.6653, 0.0138], ["C", 0.3333, 0.0021, 0.012], ["C", 0.1643, 0.1658, 0.0137], ["C", 0.3321, 0.4992, 0.0128], ["C", 0.5005, 0.8335, 0.0134], ["C", 0.497, 0.3307, 0.0126], ["C", 0.6666, 0.6662, 0.0135], ["C", 0.8289, 0.9974, 0.0135], ["C", 0.6651, 0.166, 0.0129], ["C", 0.8303, 0.4989, 0.013], ["C", 0.9998, 0.8335, 0.0139], ["C", 0.9962, 0.3312, 0.0143], ["Si", 0.1663, 0.6664, 0.0545], ["Si", 0.3338, 0.001, 0.0537], ["Si", 0.1665, 0.1664, 0.0544], ["Si", 0.3332, 0.4998, 0.0543], ["Si", 0.5007, 0.8337, 0.0542], ["Si", 0.4994, 0.3324, 0.0538], ["Si", 0.6668, 0.6668, 0.0542], ["Si", 0.8318, 0.9991, 0.0542], ["Si", 0.6664, 0.1665, 0.0538], ["Si", 0.8324, 0.4995, 0.054], ["Si", 0.9998, 0.8332, 0.0545], ["Si", 0.9988, 0.3326, 0.0546], ["C", 0.1667, 0.5, 0.0679], ["C", 0.3333, 0.8333, 0.0679], ["C", 0.1667, 1.0, 0.0679], ["C", 0.3333, 0.3333, 0.0679], ["C", 0.5, 0.6667, 0.0679], ["C", 0.5, 0.1667, 0.0679], ["C", 0.6667, 0.5, 0.0679], ["C", 0.8333, 0.8333, 0.0679], ["C", 0.6667, 1.0, 0.0679], ["C", 0.8333, 0.3333, 0.0679], ["C", 0.0, 0.6667, 0.0679], ["C", 0.0, 0.1667, 0.0679], ["Si", 0.1667, 0.5, 0.1088], ["Si", 0.3333, 0.8333, 0.1088], ["Si", 0.1667, 1.0, 0.1088], ["Si", 0.3333, 0.3333, 0.1088], ["Si", 0.5, 0.6667, 0.1088], ["Si", 0.5, 0.1667, 0.1088], ["Si", 0.6667, 0.5, 0.1088], ["Si", 0.8333, 0.8333, 0.1088], ["Si", 0.6667, 1.0, 0.1088], ["Si", 0.8333, 0.3333, 0.1088], ["Si", 0.0, 0.6667, 0.1088], ["Si", 0.0, 0.1667, 0.1088], ["C", 0.1667, 0.6667, 0.1224], ["C", 0.3333, 0.0, 0.1224], ["C", 0.1667, 0.1667, 0.1224], ["C", 0.3333, 0.5, 0.1224], ["C", 0.5, 0.8333, 0.1224], ["C", 0.5, 0.3333, 0.1224], ["C", 0.6667, 0.6667, 0.1224], ["C", 0.8333, 0.0, 0.1224], ["C", 0.6667, 0.1667, 0.1224], ["C", 0.8333, 0.5, 0.1224], ["C", 0.0, 0.8333, 0.1224], ["C", 0.0, 0.3333, 0.1224], ["Si", 0.1667, 0.6667, 0.1632], ["Si", 0.3333, 0.0, 0.1632], ["Si", 0.1667, 0.1667, 0.1632], ["Si", 0.3333, 0.5, 0.1632], ["Si", 0.5, 0.8333, 0.1632], ["Si", 0.5, 0.3333, 0.1632], ["Si", 0.6667, 0.6667, 0.1632], ["Si", 0.8333, 0.0, 0.1632], ["Si", 0.6667, 0.1667, 0.1632], ["Si", 0.8333, 0.5, 0.1632], ["Si", 0.0, 0.8333, 0.1632], ["Si", 0.0, 0.3333, 0.1632], ["C", 1.0, 0.5, 0.1766], ["C", 0.1667, 0.8333, 0.1766], ["C", 0.0, 0.0, 0.1766], ["C", 0.1667, 0.3333, 0.1766], ["C", 0.3333, 0.6667, 0.1766], ["C", 0.3333, 0.1667, 0.1766], ["C", 0.5, 0.5, 0.1766], ["C", 0.6667, 0.8333, 0.1766], ["C", 0.5, 1.0, 0.1766], ["C", 0.6667, 0.3333, 0.1766], ["C", 0.8333, 0.6667, 0.1766], ["C", 0.8333, 0.1667, 0.1766], ["Si", 1.0, 0.5, 0.2175], ["Si", 0.1667, 0.8333, 0.2175], ["Si", 0.0, 0.0, 0.2175], ["Si", 0.1667, 0.3333, 0.2175], ["Si", 0.3333, 0.6667, 0.2175], ["Si", 0.3333, 0.1667, 0.2175], ["Si", 0.5, 0.5, 0.2175], ["Si", 0.6667, 0.8333, 0.2175], ["Si", 0.5, 1.0, 0.2175], ["Si", 0.6667, 0.3333, 0.2175], ["Si", 0.8333, 0.6667, 0.2175], ["Si", 0.8333, 0.1667, 0.2175], ["C", 0.1667, 0.6667, 0.2312], ["C", 0.3333, 0.0, 0.2312], ["C", 0.1667, 0.1667, 0.2312], ["C", 0.3333, 0.5, 0.2312], ["C", 0.5, 0.8333, 0.2312], ["C", 0.5, 0.3333, 0.2312], ["C", 0.6667, 0.6667, 0.2312], ["C", 0.8333, 0.0, 0.2312], ["C", 0.6667, 0.1667, 0.2312], ["C", 0.8333, 0.5, 0.2312], ["C", 0.0, 0.8333, 0.2312], ["C", 0.0, 0.3333, 0.2312], ["H", 0.1667, 0.6667, 0.2543], ["H", 0.3333, 0.0, 0.2543], ["H", 0.1667, 0.1667, 0.2543], ["H", 0.3333, 0.5, 0.2543], ["H", 0.5, 0.8333, 0.2543], ["H", 0.5, 0.3333, 0.2543], ["H", 0.6667, 0.6667, 0.2543], ["H", 0.8333, 0.0, 0.2543], ["H", 0.6667, 0.1667, 0.2543], ["H", 0.8333, 0.5, 0.2543], ["H", 0.0, 0.8333, 0.2543], ["H", 0.0, 0.3333, 0.2543], ["O", 0.9938, 0.7869, 0.6892], ["O", 0.1055, 0.115, 0.8539], ["O", 0.8356, 0.1669, 0.6259], ["O", 0.3208, 0.9384, 0.7501], ["O", 0.2629, 0.5895, 0.8537], ["Sc", 0.1995, 0.6855, 0.6528], ["O", 0.2097, 0.5434, 0.9134], ["Sc", 0.5132, 0.6694, 0.6513], ["O", 0.8394, 0.163, 0.9645], ["O", 0.9791, 0.5298, 0.7998], ["O", 0.5031, 0.0125, 0.6283], ["O", 0.1467, 0.3339, 0.6277], ["O", 0.1409, 0.2824, 0.6927], ["Si", 0.7382, 0.8561, 0.8195], ["O", 0.1761, 0.833, 0.6281], ["O", 0.971, 0.8133, 0.8561], ["Sc", 0.429, 0.0465, 0.8798], ["Sc", 0.8773, 0.8412, 0.6571], ["Sc", 0.1442, 0.643, 0.9427], ["O", 0.6052, 0.7994, 0.7476], ["O", 0.7756, 0.6901, 0.7305], ["O", 0.1891, 0.1209, 0.8033], ["O", 0.3129, 0.1743, 0.9624], ["Sc", 0.9424, 0.6825, 0.818], ["O", 0.8433, 0.232, 0.6793], ["Sc", 0.8888, 0.644, 0.8865], ["O", 0.9974, 0.4934, 0.9654], ["Si", 0.2916, 0.1815, 0.9274], ["Sc", 0.2092, 0.7064, 0.8802], ["O", 0.369, 0.4876, 0.7401], ["Sc", 0.3535, 0.513, 0.8838], ["O", 0.1728, 0.3679, 0.8166], ["O", 0.6827, 0.3406, 0.6283], ["O", 0.0375, 0.4074, 0.737], ["O", 0.4974, 0.6413, 0.9159], ["O", 0.8401, 0.6842, 0.9646], ["Si", 0.8873, 0.6613, 0.7118], ["Sc", 0.5615, 0.5912, 0.7138], ["O", 0.8338, 0.6598, 0.6286], ["O", 0.254, 0.0557, 0.696], ["O", 0.2634, 0.6857, 0.7304], ["Sc", 0.658, 0.4846, 0.6573], ["O", 0.6852, 0.6792, 0.6744], ["Sc", 0.7876, 0.1193, 0.8701], ["Sc", 0.4196, 0.7999, 0.7572], ["O", 0.3904, 0.8564, 0.9052], ["O", 0.7094, 0.4975, 0.9096], ["O", 0.7896, 0.7429, 0.8063], ["O", 0.4245, 0.4169, 0.7918], ["Sc", 0.0994, 0.574, 0.7622], ["O", 0.1093, 0.8447, 0.8012], ["O", 0.3089, 0.8435, 0.6781], ["Sc", 0.0001, 0.1956, 0.6572], ["Sc", 0.3413, 0.2909, 0.8282], ["Sc", 0.3421, 0.0284, 0.6566], ["O", 0.8022, 0.5058, 0.6942], ["O", 0.5044, 0.9879, 0.9636], ["Sc", 0.642, 0.2963, 0.9226], ["O", 0.289, 0.2093, 0.7466], ["O", 0.3429, 0.6675, 0.6272], ["O", 0.5651, 0.7769, 0.8176], ["Sc", 0.0527, 0.4597, 0.8321], ["O", 0.1534, 0.3269, 0.9654], ["O", 0.3876, 0.1515, 0.8473], ["O", 0.9947, 0.0054, 0.6278], ["O", 0.2683, 0.8803, 0.8583], ["O", 0.4346, 0.4757, 0.8502], ["O", 0.3327, 0.1596, 0.6277], ["O", 0.4991, 0.4107, 0.6865], ["O", 0.1341, 0.0463, 0.917], ["Sc", 0.0208, 0.1594, 0.8183], ["O", 0.2972, 0.33, 0.9157], ["Sc", 0.2301, 0.4876, 0.7087], ["O", 0.6558, 0.816, 0.9628], ["O", 0.1588, 0.8221, 0.9652], ["Sc", 0.0149, 0.8504, 0.9409], ["Sc", 0.3826, 0.5812, 0.8152], ["O", 0.5153, 0.5081, 0.6277], ["Sc", 0.4505, 0.2402, 0.7095], ["O", 0.4181, 0.6258, 0.6888], ["Sc", 0.1792, 0.9775, 0.8365], ["Sc", 0.9598, 0.9693, 0.881], ["Sc", 0.9194, 0.4029, 0.7031], ["Sc", 0.2036, 0.8324, 0.7139], ["O", 0.9924, 0.0005, 0.9658], ["O", 0.5329, 0.1671, 0.6792], ["O", 0.505, 0.5051, 0.9646], ["Sc", 0.0948, 0.0939, 0.7101], ["O", 0.0935, 0.5275, 0.6803], ["O", 0.8325, 0.9919, 0.7969], ["O", 0.9018, 0.1067, 0.9019], ["O", 0.8533, 0.7953, 0.9108], ["O", 0.01, 0.9646, 0.7469], ["Si", 0.4049, 0.3763, 0.7576], ["Sc", 0.6737, 0.6442, 0.9354], ["Sc", 0.6796, 0.1711, 0.6517], ["O", 0.292, 0.6542, 0.7867], ["O", 0.7898, 0.9377, 0.8519], ["Sc", 0.5023, 0.8415, 0.938], ["O", 0.4257, 0.1738, 0.9129], ["O", 0.6589, 0.3264, 0.9637], ["Sc", 0.1876, 0.0056, 0.7689], ["O", 0.9332, 0.0124, 0.6821], ["O", 0.6478, 0.1621, 0.8896], ["O", 0.0039, 0.6564, 0.7342], ["O", 0.912, 0.2506, 0.8409], ["O", 0.9891, 0.5763, 0.8584], ["Sc", 0.986, 0.1584, 0.9417], ["O", 0.6769, 0.834, 0.6281], ["Sc", 0.7983, 0.8417, 0.7606], ["O", 0.5517, 0.4006, 0.7418], ["O", 0.0605, 0.7147, 0.9122], ["O", 0.3344, 0.6729, 0.9648], ["Sc", 0.3273, 0.4901, 0.9444]]}, "definitions": "The barrier for holes is the channel's valence edge less the insulator's, and that for electrons is the insulator's conduction edge less the channel's. By our own rule, the glass's valence edge passes over one filled level for every 20 anions, which in oxides usually puts it 0.2 to 0.7 eV under the highest, and with nitrogen can put it further. Its conduction edge passes over up to as many empty levels that are spread over fewer than ten atoms.", "run_times": ["r²SCAN and HSE06 on the channel's crystal (8 atoms): 8 s on 16 vCPUs (Intel Xeon).", "melt, quench and vibrations of the glass with PET-MAD, 6 runs (107 atoms): 1,843 to 2,151 s each on 4 vCPUs (AMD EPYC).", "r²SCAN relaxation of the glass in the DFT code, 6 runs (107 atoms): 164 to 900 s each on 16 vCPUs (AMD EPYC, Intel Xeon).", "levels of the glass in the DFT code, once with HSE06 and twice with dielectric-dependent PBE0, 6 runs (107 atoms): 231 to 603 s each on 16 vCPUs (AMD EPYC, Intel Xeon).", "melt and quench of the insulator on the channel with PET-MAD, 10 runs (282 atoms): 779 to 1,860 s each on 16 vCPUs (AMD EPYC, Intel Xeon).", "r²SCAN relaxation of the stack in the DFT code, 10 runs (378 atoms): 153 to 546 s each on 16 vCPUs (AMD EPYC, Intel Xeon)."]}